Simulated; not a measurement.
{"material": "amorphous Si₀.₈Ga₀.₂O₁.₉ on InAs", "family": "amorphous insulators on silicon, germanium and other cubic channels", "design": {"channel": "InAs", "host": "Si", "guest": "Ga", "share": 0.2, "nitrogen": 0}, "what": "one periodic stack of amorphous Si₀.₈Ga₀.₂O₁.₉ and InAs(001), with two interfaces", "formula": "Ga12In48As40O126Si48", "method": "A stack is periodic, with two abrupt interfaces on InAs(001), and has no native oxide, interlayer, hydrogen or fixed charge. Both of the channel's faces end in In. The insulator has just enough extra anions to take the electrons of the faces' cut bonds. The insulator was melted and quenched between the faces by the learned potential PET-MAD, with every mass set to 25 u, under restraints that keep the channel whole, its back bonds free of anions, the anions apart and the film unpolarised. Then r²SCAN relaxed it for up to about eight steps at one k-point, with the channel's inner planes held, and lined up the two sides by the potentials at their atoms. The insulator's edges are medians over 6 cells of the glass alone, which PET-MAD quenched and r²SCAN relaxed. They are from PBE0 with 1/ε∞ of exact exchange, in one snapshot of PET-MAD's zero-point and 300 K vibrations. The channel's edges are HSE06's at r²SCAN's lattice, with the valence edge raised as spin–orbit coupling raises r²SCAN's. The code is our DFT code, but for the channel's lattice and spin–orbit shift and the glass's ε∞, which are VASP's.", "check_against_measurements": {"summary": "This method failed its check, against internal photoemission from one group on 12 channels and photoemission from seven groups on silicon. Between channels, a change in the insulator's conduction edge over the channel's valence edge was 0.68 eV off (root mean square), where 0.5 was allowed and predicting no change gives 0.70. A change of insulator was 0.69 eV off for electrons, against 0.64, and 0.87 for holes, against 0.92. Without silica, both were about twice as far off as predicting no change. Against internal photoemission, the conduction edges of insulators other than silica lay 0.5 eV too low on silicon, on average, and 0.5 eV too high on germanium. Barriers for holes were 0.7 eV too high on average, and Al₂O₃'s and HfO₂'s on silicon 0.9 to 2.3 eV too high. Nine of the alloy channels weren't compared, SiGe among them. The channel's gap, which the barrier for electrons subtracts, is unchecked, as are the density, the permittivity and the bonds.", "properties": {}}, "caveats": ["The potential feels no long-range field, and it sets where the ions near the interface end up, and so the interface's dipole. Melting eight pairs again in r²SCAN moved their mean barriers by up to 0.7 eV, and the standard errors leave that out.", "A stack has a gap if r²SCAN gives it over 0.3 eV at its one k-point. The others are averaged in, and the mean is unsound if they are the majority.", "By our own rule, a cell is partly crystallised if its cations' strongest Bragg peak is over half a perfect crystal's. Glassy ones have 0.15 to 0.4 of it, and some lie between.", "The hybrid's gaps of these glasses can miss those of real films by about 2 eV either way. Silica's is 9.9 eV against a measured 8.9 (Afanas'ev and Stesmans, 2000)."], "this_stack": {"electron_barrier_ev": 5.162, "hole_barrier_ev": 2.822, "r2scan_gap_at_one_k_point_ev": 0.08}, "mean_of_all_stacks": {"electron_barrier_ev": 4.31, "hole_barrier_ev": 3.673, "percent_with_a_gap": 90.0}, "partly_crystallised": false, "strongest_bragg_peak_of_the_cations": 0.15, "mean_atom_of_the_channel_faces": {"bonds_to_insulator_anions": 2.562, "bonds_to_insulator_cations": 0.188, "bonds_along_the_face": 0.125, "share_with_under_four_bonds": 0.0}, "largest_force_left_ev_angstrom": 0.122, "quench_ps": 13.8, "structure_from_learned_potential": {"lattice_angstrom": [[12.219, 0.0, 0.0], [0.0, 12.219, 0.0], [0.0, 0.0, 35.374]], "sites_fractional": [["In", 0.9734, 0.0017, 0.4344], ["In", 0.2624, 0.3132, 0.4372], ["In", 0.0073, 0.477, 0.4242], ["In", 0.2688, 0.7886, 0.4247], ["In", 0.4985, 0.0127, 0.4239], ["In", 0.7579, 0.2464, 0.4339], ["In", 0.5142, 0.529, 0.4323], ["In", 0.749, 0.742, 0.4342], ["As", 0.1377, 0.372, 0.38], ["As", 0.3661, 0.1498, 0.3925], ["As", 0.1161, 0.8947, 0.3891], ["As", 0.3762, 0.6346, 0.3885], ["As", 0.6322, 0.3835, 0.3921], ["As", 0.8644, 0.1225, 0.3862], ["As", 0.6297, 0.8749, 0.389], ["As", 0.8776, 0.6224, 0.3903], ["In", 0.9981, 0.2443, 0.3446], ["In", 0.2526, 0.0124, 0.3465], ["In", 0.0022, 0.7539, 0.3465], ["In", 0.2571, 0.5079, 0.3431], ["In", 0.5038, 0.2562, 0.3472], ["In", 0.7467, 0.9973, 0.3434], ["In", 0.5042, 0.7533, 0.3446], ["In", 0.7518, 0.5016, 0.3451], ["As", 0.125, 0.125, 0.3022], ["As", 0.375, 0.375, 0.3022], ["As", 0.125, 0.625, 0.3022], ["As", 0.375, 0.875, 0.3022], ["As", 0.625, 0.125, 0.3022], ["As", 0.875, 0.375, 0.3022], ["As", 0.625, 0.625, 0.3022], ["As", 0.875, 0.875, 0.3022], ["In", 0.0, 0.0, 0.2591], ["In", 0.25, 0.25, 0.2591], ["In", 0.0, 0.5, 0.2591], ["In", 0.25, 0.75, 0.2591], ["In", 0.5, 0.0, 0.2591], ["In", 0.75, 0.25, 0.2591], ["In", 0.5, 0.5, 0.2591], ["In", 0.75, 0.75, 0.2591], ["As", 0.125, 0.375, 0.2159], ["As", 0.375, 0.125, 0.2159], ["As", 0.125, 0.875, 0.2159], ["As", 0.375, 0.625, 0.2159], ["As", 0.625, 0.375, 0.2159], ["As", 0.875, 0.125, 0.2159], ["As", 0.625, 0.875, 0.2159], ["As", 0.875, 0.625, 0.2159], ["In", 0.0, 0.25, 0.1727], ["In", 0.25, 0.0, 0.1727], ["In", 0.0, 0.75, 0.1727], ["In", 0.25, 0.5, 0.1727], ["In", 0.5, 0.25, 0.1727], ["In", 0.75, 0.0, 0.1727], ["In", 0.5, 0.75, 0.1727], ["In", 0.75, 0.5, 0.1727], ["As", 0.125, 0.125, 0.1295], ["As", 0.375, 0.375, 0.1295], ["As", 0.125, 0.625, 0.1295], ["As", 0.375, 0.875, 0.1295], ["As", 0.625, 0.125, 0.1295], ["As", 0.875, 0.375, 0.1295], ["As", 0.625, 0.625, 0.1295], ["As", 0.875, 0.875, 0.1295], ["In", 0.0079, 0.9937, 0.0881], ["In", 0.2577, 0.2503, 0.0834], ["In", 0.0166, 0.4893, 0.086], ["In", 0.2529, 0.7419, 0.0871], ["In", 0.5024, 0.0016, 0.0898], ["In", 0.7575, 0.2436, 0.0866], ["In", 0.5015, 0.497, 0.0872], ["In", 0.7625, 0.7384, 0.0882], ["As", 0.142, 0.3802, 0.0353], ["As", 0.4172, 0.1491, 0.045], ["As", 0.138, 0.8749, 0.0441], ["As", 0.3707, 0.6148, 0.0418], ["As", 0.641, 0.3842, 0.0454], ["As", 0.896, 0.1234, 0.0447], ["As", 0.6438, 0.8836, 0.0541], ["As", 0.9026, 0.6287, 0.0438], ["In", 0.0209, 0.2387, 0.9973], ["In", 0.2949, 0.9998, 0.0168], ["In", 0.9929, 0.7834, 0.999], ["In", 0.2483, 0.5246, 0.9866], ["In", 0.5532, 0.2639, 0.9915], ["In", 0.7561, 0.0095, 0.0051], ["In", 0.51, 0.7569, 0.019], ["In", 0.8129, 0.4671, 0.0084], ["Si", 0.0024, 0.6204, 0.8002], ["O", 0.7691, 0.7767, 0.7376], ["O", 0.5881, 0.6827, 0.4572], ["O", 0.871, 0.781, 0.5276], ["O", 0.4941, 0.4843, 0.9668], ["O", 0.9827, 0.775, 0.7325], ["O", 0.6401, 0.9295, 0.9644], ["O", 0.7819, 0.2149, 0.4938], ["Si", 0.7659, 0.2658, 0.956], ["Si", 0.0662, 0.9016, 0.9091], ["Si", 0.5857, 0.7403, 0.5001], ["O", 0.8436, 0.6703, 0.6799], ["O", 0.4481, 0.1444, 0.8779], ["O", 0.9885, 0.3231, 0.6634], ["O", 0.7598, 0.0714, 0.7105], ["O", 0.9662, 0.536, 0.8337], ["O", 0.2199, 0.0767, 0.7686], ["O", 0.1513, 0.6323, 0.896], ["O", 0.2958, 0.2081, 0.6398], ["O", 0.7749, 0.8162, 0.8128], ["O", 0.798, 0.0128, 0.8461], ["O", 0.432, 0.9013, 0.9944], ["Ga", 0.239, 0.1545, 0.7262], ["Si", 0.4583, 0.9585, 0.7765], ["O", 0.193, 0.7536, 0.4728], ["O", 0.1839, 0.8813, 0.7993], ["O", 0.8659, 0.3228, 0.9817], ["O", 0.9923, 0.1272, 0.472], ["O", 0.1103, 0.0244, 0.5719], ["O", 0.8165, 0.9965, 0.5228], ["O", 0.5791, 0.5337, 0.6818], ["Ga", 0.6225, 0.5446, 0.9616], ["O", 0.3474, 0.3643, 0.5961], ["O", 0.5484, 0.5222, 0.8246], ["O", 0.3909, 0.405, 0.4642], ["Ga", 0.015, 0.9204, 0.7262], ["O", 0.4649, 0.0529, 0.9451], ["O", 0.4915, 0.8257, 0.931], ["O", 0.2171, 0.5199, 0.7156], ["Si", 0.9655, 0.5216, 0.5863], ["Si", 0.6136, 0.5277, 0.637], ["O", 0.999, 0.6648, 0.484], ["Si", 0.1956, 0.5308, 0.5578], ["O", 0.9203, 0.5694, 0.5459], ["O", 0.9013, 0.5905, 0.6173], ["Si", 0.728, 0.1065, 0.8235], ["O", 0.4646, 0.934, 0.8719], ["Ga", 0.2575, 0.0401, 0.5646], ["O", 0.9507, 0.9572, 0.8977], ["Si", 0.0505, 0.0565, 0.6106], ["Si", 0.8541, 0.4786, 0.8465], ["Si", 0.4814, 0.0471, 0.8481], ["Si", 0.8547, 0.2405, 0.8728], ["O", 0.6278, 0.4803, 0.7549], ["O", 0.9867, 0.1739, 0.6093], ["Si", 0.0884, 0.8553, 0.8281], ["O", 0.3102, 0.9503, 0.5271], ["Si", 0.8295, 0.6116, 0.9184], ["Si", 0.011, 0.2578, 0.476], ["O", 0.954, 0.9693, 0.62], ["O", 0.4393, 0.2632, 0.9444], ["O", 0.958, 0.6001, 0.9282], ["O", 0.3223, 0.0622, 0.6888], ["O", 0.0354, 0.4006, 0.731], ["O", 0.1366, 0.9855, 0.9343], ["O", 0.6089, 0.644, 0.5302], ["Si", 0.2316, 0.3043, 0.5739], ["O", 0.5224, 0.0374, 0.7482], ["Ga", 0.2933, 0.6005, 0.8862], ["O", 0.5008, 0.2826, 0.6361], ["O", 0.8618, 0.8821, 0.4601], ["O", 0.374, 0.618, 0.6748], ["O", 0.2666, 0.1921, 0.5557], ["O", 0.9454, 0.3908, 0.5931], ["Si", 0.8456, 0.1146, 0.7416], ["O", 0.8928, 0.3641, 0.8651], ["O", 0.9401, 0.0253, 0.7489], ["O", 0.5064, 0.5212, 0.6082], ["O", 0.4792, 0.8153, 0.5095], ["O", 0.7037, 0.1629, 0.9785], ["Si", 0.8364, 0.3018, 0.5289], ["O", 0.6871, 0.6351, 0.6272], ["O", 0.4272, 0.4606, 0.7291], ["Si", 0.7859, 0.7275, 0.7795], ["O", 0.7389, 0.1962, 0.65], ["O", 0.5859, 0.45, 0.4827], ["O", 0.8114, 0.2003, 0.5588], ["O", 0.9488, 0.1495, 0.8631], ["O", 0.1423, 0.5468, 0.4497], ["Si", 0.8986, 0.6565, 0.5127], ["O", 0.632, 0.1022, 0.5293], ["Si", 0.4471, 0.4458, 0.8399], ["Ga", 0.6292, 0.7946, 0.8226], ["O", 0.7848, 0.7343, 0.9199], ["Si", 0.3768, 0.3099, 0.64], ["Si", 0.6507, 0.5251, 0.7966], ["O", 0.1373, 0.2909, 0.4732], ["O", 0.4893, 0.3993, 0.8808], ["O", 0.7735, 0.1259, 0.7812], ["Ga", 0.6391, 0.3007, 0.6552], ["Si", 0.7627, 0.1163, 0.5276], ["Si", 0.5556, 0.1367, 0.4938], ["O", 0.5768, 0.751, 0.8673], ["Si", 0.506, 0.9318, 0.9569], ["O", 0.4968, 0.252, 0.5032], ["O", 0.0407, 0.7345, 0.8197], ["O", 0.9314, 0.33, 0.4457], ["O", 0.0646, 0.1973, 0.9433], ["Ga", 0.4302, 0.412, 0.9261], ["O", 0.7597, 0.468, 0.8145], ["O", 0.6138, 0.1367, 0.4523], ["Si", 0.2743, 0.0769, 0.6453], ["O", 0.5956, 0.3282, 0.705], ["Si", 0.3344, 0.5117, 0.6946], ["O", 0.8399, 0.8602, 0.987], ["O", 0.3321, 0.4016, 0.668], ["O", 0.3264, 0.0134, 0.6101], ["Si", 0.4006, 0.919, 0.4973], ["O", 0.7627, 0.4084, 0.5317], ["Si", 0.0115, 0.2877, 0.7078], ["O", 0.6877, 0.4223, 0.6309], ["Ga", 0.3646, 0.3461, 0.7635], ["Si", 0.8716, 0.7679, 0.7085], ["Ga", 0.7232, 0.7974, 0.9603], ["O", 0.6663, 0.3533, 0.9548], ["O", 0.0963, 0.5454, 0.5877], ["O", 0.9989, 0.9545, 0.8265], ["O", 0.7977, 0.5529, 0.8797], ["O", 0.9637, 0.3061, 0.517], ["O", 0.7482, 0.2198, 0.8468], ["O", 0.2737, 0.1436, 0.9218], ["O", 0.4079, 0.0356, 0.8112], ["O", 0.3625, 0.7319, 0.8846], ["O", 0.8856, 0.6421, 0.7794], ["O", 0.159, 0.9186, 0.7243], ["O", 0.3527, 0.9049, 0.7562], ["O", 0.7952, 0.612, 0.4872], ["O", 0.8261, 0.7956, 0.6198], ["O", 0.3376, 0.5169, 0.8478], ["O", 0.3746, 0.8996, 0.4519], ["O", 0.4321, 0.3516, 0.8085], ["Si", 0.8121, 0.8766, 0.5031], ["Ga", 0.4658, 0.1101, 0.7089], ["Si", 0.4052, 0.1504, 0.9206], ["O", 0.6269, 0.689, 0.9804], ["Si", 0.6992, 0.0849, 0.6699], ["O", 0.1411, 0.0577, 0.6451], ["O", 0.6042, 0.0698, 0.8325], ["Si", 0.8514, 0.9123, 0.6397], ["O", 0.2085, 0.4034, 0.5443], ["O", 0.2207, 0.3771, 0.7696], ["Si", 0.131, 0.6419, 0.4811], ["O", 0.0449, 0.7929, 0.9368], ["O", 0.1302, 0.8593, 0.8723], ["O", 0.5678, 0.088, 0.6733], ["O", 0.3747, 0.2265, 0.7309], ["O", 0.8918, 0.8823, 0.6834], ["O", 0.1921, 0.1102, 0.991], ["O", 0.1398, 0.3155, 0.6063], ["Si", 0.9249, 0.018, 0.8571], ["Si", 0.5619, 0.4491, 0.7168], ["O", 0.9049, 0.2283, 0.7274], ["O", 0.1176, 0.211, 0.7072], ["O", 0.7418, 0.9834, 0.6429], ["O", 0.6725, 0.6577, 0.7913], ["O", 0.4727, 0.0335, 0.4893], ["O", 0.4556, 0.4375, 0.5393], ["O", 0.5336, 0.8637, 0.7939], ["Ga", 0.6896, 0.5264, 0.5125], ["Si", 0.2287, 0.9465, 0.762], ["Si", 0.0125, 0.2997, 0.6193], ["Si", 0.142, 0.4633, 0.7482], ["Si", 0.4775, 0.3823, 0.4987], ["Si", 0.4133, 0.4801, 0.5803], ["O", 0.1728, 0.6043, 0.5221], ["O", 0.3041, 0.4972, 0.9309], ["O", 0.6864, 0.8324, 0.4954], ["O", 0.094, 0.5621, 0.775], ["O", 0.8197, 0.2261, 0.9171], ["Si", 0.4694, 0.8062, 0.8854], ["O", 0.1232, 0.6355, 0.9734], ["Si", 0.1645, 0.1122, 0.9461], ["O", 0.7698, 0.5419, 0.9535], ["Si", 0.812, 0.6714, 0.6353], ["Si", 0.077, 0.6585, 0.9308], ["O", 0.3135, 0.565, 0.576]]}, "structure_after_r2scan": {"lattice_angstrom": [[12.219, 0.0, 0.0], [0.0, 12.219, 0.0], [0.0, 0.0, 35.374]], "sites_fractional": [["In", 0.9618, 0.9974, 0.4354], ["In", 0.2203, 0.3709, 0.451], ["In", 0.9823, 0.4696, 0.4227], ["In", 0.2585, 0.7836, 0.423], ["In", 0.4844, 0.01, 0.4217], ["In", 0.7434, 0.2396, 0.4345], ["In", 0.5046, 0.5291, 0.4332], ["In", 0.7381, 0.7399, 0.4361], ["As", 0.1321, 0.3694, 0.3828], ["As", 0.3538, 0.149, 0.3922], ["As", 0.1086, 0.8962, 0.3893], ["As", 0.3706, 0.632, 0.3873], ["As", 0.6224, 0.3812, 0.393], ["As", 0.857, 0.1204, 0.3863], ["As", 0.6235, 0.8728, 0.3901], ["As", 0.8674, 0.6242, 0.3904], ["In", 0.9943, 0.2403, 0.3455], ["In", 0.2546, 0.0115, 0.3468], ["In", 0.9998, 0.7516, 0.347], ["In", 0.2514, 0.5022, 0.3437], ["In", 0.4959, 0.2477, 0.3481], ["In", 0.7416, 0.9926, 0.3437], ["In", 0.5021, 0.7514, 0.3448], ["In", 0.7455, 0.4965, 0.3459], ["As", 0.125, 0.125, 0.3022], ["As", 0.375, 0.375, 0.3022], ["As", 0.125, 0.625, 0.3022], ["As", 0.375, 0.875, 0.3022], ["As", 0.625, 0.125, 0.3022], ["As", 0.875, 0.375, 0.3022], ["As", 0.625, 0.625, 0.3022], ["As", 0.875, 0.875, 0.3022], ["In", 0.0, 0.0, 0.2591], ["In", 0.25, 0.25, 0.2591], ["In", 0.0, 0.5, 0.2591], ["In", 0.25, 0.75, 0.2591], ["In", 0.5, 0.0, 0.2591], ["In", 0.75, 0.25, 0.2591], ["In", 0.5, 0.5, 0.2591], ["In", 0.75, 0.75, 0.2591], ["As", 0.125, 0.375, 0.2159], ["As", 0.375, 0.125, 0.2159], ["As", 0.125, 0.875, 0.2159], ["As", 0.375, 0.625, 0.2159], ["As", 0.625, 0.375, 0.2159], ["As", 0.875, 0.125, 0.2159], ["As", 0.625, 0.875, 0.2159], ["As", 0.875, 0.625, 0.2159], ["In", 0.0, 0.25, 0.1727], ["In", 0.25, 0.0, 0.1727], ["In", 0.0, 0.75, 0.1727], ["In", 0.25, 0.5, 0.1727], ["In", 0.5, 0.25, 0.1727], ["In", 0.75, 0.0, 0.1727], ["In", 0.5, 0.75, 0.1727], ["In", 0.75, 0.5, 0.1727], ["As", 0.125, 0.125, 0.1295], ["As", 0.375, 0.375, 0.1295], ["As", 0.125, 0.625, 0.1295], ["As", 0.375, 0.875, 0.1295], ["As", 0.625, 0.125, 0.1295], ["As", 0.875, 0.375, 0.1295], ["As", 0.625, 0.625, 0.1295], ["As", 0.875, 0.875, 0.1295], ["In", 0.0078, 0.9932, 0.087], ["In", 0.2537, 0.2515, 0.0829], ["In", 0.0122, 0.4916, 0.0843], ["In", 0.2514, 0.7416, 0.0865], ["In", 0.4983, 0.006, 0.0889], ["In", 0.7571, 0.2425, 0.0857], ["In", 0.5021, 0.4956, 0.0861], ["In", 0.7618, 0.7372, 0.0875], ["As", 0.1318, 0.3729, 0.0337], ["As", 0.4059, 0.1456, 0.0424], ["As", 0.1286, 0.8656, 0.0426], ["As", 0.3621, 0.6075, 0.0412], ["As", 0.6297, 0.371, 0.0431], ["As", 0.888, 0.1151, 0.0433], ["As", 0.6359, 0.8792, 0.0542], ["As", 0.8875, 0.6175, 0.0405], ["In", 0.0097, 0.2285, 0.9946], ["In", 0.282, 0.9939, 0.0153], ["In", 0.9816, 0.7706, 0.9972], ["In", 0.2342, 0.5174, 0.9856], ["In", 0.5384, 0.2528, 0.9871], ["In", 0.7458, 0.9956, 0.0039], ["In", 0.4973, 0.7553, 0.0201], ["In", 0.796, 0.4516, 0.0043], ["Si", 0.9735, 0.594, 0.7986], ["O", 0.7388, 0.7502, 0.7356], ["O", 0.5738, 0.6824, 0.4574], ["O", 0.8604, 0.778, 0.5271], ["O", 0.4825, 0.4604, 0.9652], ["O", 0.9521, 0.7549, 0.7316], ["O", 0.6235, 0.9162, 0.9615], ["O", 0.7603, 0.2163, 0.4951], ["Si", 0.7529, 0.2422, 0.9539], ["Si", 0.0394, 0.8841, 0.9058], ["Si", 0.5716, 0.7412, 0.5002], ["O", 0.8203, 0.6504, 0.6775], ["O", 0.4251, 0.1259, 0.8746], ["O", 0.9596, 0.3038, 0.6605], ["O", 0.7276, 0.052, 0.709], ["O", 0.9405, 0.5044, 0.8306], ["O", 0.1897, 0.0489, 0.7658], ["O", 0.1256, 0.6111, 0.8949], ["O", 0.2673, 0.1908, 0.6382], ["O", 0.7447, 0.7914, 0.8107], ["O", 0.7666, 0.9885, 0.8432], ["O", 0.4205, 0.8951, 0.9942], ["Ga", 0.2073, 0.1312, 0.7244], ["Si", 0.4261, 0.9296, 0.7749], ["O", 0.2012, 0.7145, 0.4697], ["O", 0.1483, 0.8527, 0.7947], ["O", 0.8523, 0.3073, 0.9779], ["O", 0.9579, 0.1207, 0.4739], ["O", 0.081, 0.0048, 0.5689], ["O", 0.7986, 0.9953, 0.5232], ["O", 0.5534, 0.5139, 0.6839], ["Ga", 0.596, 0.5462, 0.9612], ["O", 0.3205, 0.3477, 0.5944], ["O", 0.5181, 0.5006, 0.8234], ["O", 0.3767, 0.4187, 0.4671], ["Ga", 0.9856, 0.8994, 0.7241], ["O", 0.4481, 0.04, 0.9427], ["O", 0.4663, 0.8115, 0.9305], ["O", 0.188, 0.4932, 0.7134], ["Si", 0.94, 0.5074, 0.5847], ["Si", 0.5869, 0.5103, 0.6392], ["O", 0.9895, 0.6659, 0.4822], ["Si", 0.1702, 0.5211, 0.5611], ["O", 0.912, 0.5618, 0.543], ["O", 0.8632, 0.5722, 0.6128], ["Si", 0.7, 0.0858, 0.8212], ["O", 0.4449, 0.9161, 0.8706], ["Ga", 0.2279, 0.0277, 0.5621], ["O", 0.9209, 0.9332, 0.8945], ["Si", 0.0215, 0.0382, 0.6078], ["Si", 0.8281, 0.4532, 0.846], ["Si", 0.455, 0.0266, 0.8451], ["Si", 0.8302, 0.2133, 0.8713], ["O", 0.6001, 0.4483, 0.7554], ["O", 0.962, 0.1579, 0.6051], ["Si", 0.0572, 0.8288, 0.8252], ["O", 0.2866, 0.9451, 0.5232], ["Si", 0.8076, 0.5944, 0.9175], ["Si", 0.9885, 0.249, 0.4776], ["O", 0.9227, 0.954, 0.6181], ["O", 0.416, 0.2473, 0.9417], ["O", 0.9346, 0.5838, 0.9301], ["O", 0.2913, 0.0415, 0.6864], ["O", 0.0047, 0.3792, 0.7283], ["O", 0.1073, 0.9715, 0.9302], ["O", 0.5971, 0.6458, 0.5304], ["Si", 0.2043, 0.2929, 0.5721], ["O", 0.489, 0.0084, 0.7463], ["Ga", 0.2689, 0.585, 0.8847], ["O", 0.4746, 0.2613, 0.6319], ["O", 0.8494, 0.8799, 0.4605], ["O", 0.3453, 0.6003, 0.6757], ["O", 0.2348, 0.1806, 0.553], ["O", 0.9184, 0.375, 0.5896], ["Si", 0.8161, 0.0949, 0.7392], ["O", 0.8641, 0.339, 0.8654], ["O", 0.9109, 0.0058, 0.7458], ["O", 0.4788, 0.504, 0.611], ["O", 0.4664, 0.8181, 0.5087], ["O", 0.693, 0.1446, 0.9794], ["Si", 0.8169, 0.3005, 0.5315], ["O", 0.6553, 0.6198, 0.6284], ["O", 0.3978, 0.4381, 0.7288], ["Si", 0.756, 0.702, 0.7778], ["O", 0.7077, 0.1749, 0.6479], ["O", 0.5728, 0.4516, 0.4842], ["O", 0.7874, 0.1975, 0.56], ["O", 0.9218, 0.123, 0.8585], ["O", 0.1165, 0.5121, 0.4597], ["Si", 0.8889, 0.6542, 0.5117], ["O", 0.6118, 0.097, 0.5277], ["Si", 0.4162, 0.4245, 0.838], ["Ga", 0.5996, 0.7689, 0.8212], ["O", 0.7626, 0.7172, 0.9179], ["Si", 0.3516, 0.2898, 0.6382], ["Si", 0.6222, 0.4993, 0.7963], ["O", 0.1174, 0.2644, 0.4742], ["O", 0.4598, 0.3763, 0.8783], ["O", 0.748, 0.109, 0.7794], ["Ga", 0.6093, 0.281, 0.6537], ["Si", 0.7419, 0.1145, 0.5279], ["Si", 0.5374, 0.1353, 0.4923], ["O", 0.5513, 0.7298, 0.8671], ["Si", 0.4895, 0.9194, 0.9549], ["O", 0.4825, 0.2533, 0.5009], ["O", 0.0114, 0.7059, 0.8196], ["O", 0.9148, 0.3235, 0.4459], ["O", 0.0486, 0.1859, 0.9405], ["Ga", 0.4093, 0.3964, 0.9242], ["O", 0.73, 0.4434, 0.8154], ["O", 0.5989, 0.1327, 0.4512], ["Si", 0.2449, 0.0592, 0.643], ["O", 0.561, 0.3044, 0.703], ["Si", 0.3077, 0.4917, 0.6939], ["O", 0.827, 0.8484, 0.9846], ["O", 0.3123, 0.3831, 0.6663], ["O", 0.2973, 0.9993, 0.607], ["Si", 0.3841, 0.9182, 0.4957], ["O", 0.7464, 0.4097, 0.5333], ["Si", 0.9816, 0.2668, 0.705], ["O", 0.661, 0.4054, 0.6316], ["Ga", 0.3327, 0.3234, 0.7618], ["Si", 0.8426, 0.7471, 0.7071], ["Ga", 0.7092, 0.7881, 0.958], ["O", 0.6518, 0.3253, 0.9498], ["O", 0.0701, 0.5292, 0.5908], ["O", 0.965, 0.9251, 0.8229], ["O", 0.7805, 0.5345, 0.8788], ["O", 0.9431, 0.3018, 0.5178], ["O", 0.7204, 0.1949, 0.8468], ["O", 0.2541, 0.1213, 0.9188], ["O", 0.3766, 0.0072, 0.8097], ["O", 0.3365, 0.7172, 0.884], ["O", 0.8564, 0.6176, 0.7782], ["O", 0.1293, 0.8952, 0.7199], ["O", 0.3212, 0.8751, 0.7542], ["O", 0.7842, 0.6112, 0.486], ["O", 0.7972, 0.7781, 0.6177], ["O", 0.309, 0.4988, 0.8464], ["O", 0.3622, 0.8944, 0.4502], ["O", 0.3989, 0.3303, 0.8069], ["Si", 0.7994, 0.8751, 0.5037], ["Ga", 0.434, 0.0859, 0.708], ["Si", 0.3851, 0.1343, 0.9176], ["O", 0.6083, 0.6847, 0.98], ["Si", 0.6673, 0.0647, 0.6683], ["O", 0.1118, 0.0405, 0.6421], ["O", 0.5745, 0.051, 0.8273], ["Si", 0.8219, 0.8942, 0.6384], ["O", 0.1832, 0.3969, 0.5433], ["O", 0.1883, 0.3518, 0.7675], ["Si", 0.1177, 0.6262, 0.4844], ["O", 0.0231, 0.7769, 0.9346], ["O", 0.1025, 0.8398, 0.869], ["O", 0.5358, 0.0673, 0.672], ["O", 0.3436, 0.2024, 0.7299], ["O", 0.8619, 0.862, 0.6818], ["O", 0.172, 0.0921, 0.9876], ["O", 0.1126, 0.3034, 0.6043], ["Si", 0.8942, 0.992, 0.8536], ["Si", 0.5323, 0.4248, 0.7171], ["O", 0.8743, 0.2078, 0.7239], ["O", 0.0877, 0.19, 0.7046], ["O", 0.711, 0.9629, 0.6416], ["O", 0.6436, 0.6311, 0.7895], ["O", 0.4511, 0.0353, 0.4872], ["O", 0.4376, 0.4322, 0.5412], ["O", 0.5015, 0.8353, 0.7927], ["Ga", 0.6777, 0.5285, 0.5135], ["Si", 0.1974, 0.919, 0.7583], ["Si", 0.9854, 0.2829, 0.6166], ["Si", 0.1118, 0.4396, 0.746], ["Si", 0.4649, 0.3843, 0.5003], ["Si", 0.3882, 0.4659, 0.5823], ["O", 0.1459, 0.6045, 0.5277], ["O", 0.2895, 0.4892, 0.9303], ["O", 0.6746, 0.8301, 0.4949], ["O", 0.065, 0.54, 0.7721], ["O", 0.8053, 0.1922, 0.9162], ["Si", 0.4454, 0.7893, 0.8849], ["O", 0.1054, 0.6249, 0.9723], ["Si", 0.1436, 0.0952, 0.9427], ["O", 0.7419, 0.527, 0.952], ["Si", 0.7813, 0.6547, 0.6338], ["Si", 0.0543, 0.6422, 0.9299], ["O", 0.2887, 0.5513, 0.5788]]}, "definitions": "The barrier for holes is the channel's valence edge less the insulator's, and that for electrons is the insulator's conduction edge less the channel's. By our own rule, the glass's valence edge passes over one filled level for every 20 anions, which in oxides usually puts it 0.2 to 0.7 eV under the highest, and with nitrogen can put it further. Its conduction edge passes over up to as many empty levels that are spread over fewer than ten atoms.", "run_times": ["r²SCAN and HSE06 on the channel's crystal in our DFT code (8 atoms): 52 s on 16 vCPUs (AMD EPYC).", "melt, quench and vibrations of the glass with PET-MAD, 6 runs (116 atoms): 928 to 2,333 s each on 4 vCPUs (AMD EPYC, Intel Xeon).", "r²SCAN relaxation of the glass in our DFT code, 6 runs (116 atoms): 116 to 770 s each on 16 vCPUs (AMD EPYC, Intel Xeon).", "levels of the glass in our DFT code, once with HSE06 and twice with dielectric-dependent PBE0, 6 runs (116 atoms): 387 to 1,150 s each on 16 vCPUs (AMD EPYC, Intel Xeon).", "melt and quench of the insulator on the channel with PET-MAD, 10 runs (274 atoms): 625 to 1,544 s each on 16 vCPUs (AMD EPYC, Intel Xeon).", "r²SCAN relaxation of the stack in our DFT code, 10 runs (274 atoms): 348 to 526 s each on 16 vCPUs (AMD EPYC, Intel Xeon)."]}